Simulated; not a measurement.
{"formula": "MgIr", "space_group": "C2/m", "property": "relaxed structure and formation energy", "method": {"name": "r²SCAN", "program": "our DFT code", "known_error": "On alloys and other crystals with few anions or none in our tests, it missed measured formation enthalpies by 0.05 eV per atom and volumes by 1.5% on average. Its competing phases and elements may have used one too. Put on one zero, their energies agreed within 0.13 meV per atom in nine of ten, but about one magnetic run in fifty ended in another state."}, "notes": ["A learned potential took the relaxation's first steps, and DFT finished it. No distortion of lower symmetry was looked for, except any that an order of spins or orbitals brings, so the crystal may be unstable against one.", "The values with spin–orbit coupling rest on a further run, with no atom moved. All the others leave it out. In our tests on six compounds, our DFT code and VASP differed by 0.01 eV per atom on average in the coupling's effect on the formation energy.", "The hull is built from a list of measured and predicted phases of these elements, in the same method. Most of those were relaxed by a learned potential and then loosely by DFT, which in a few left the potential's cell as it was.", "In our tests the cohesive energies of 22 transition metals missed by 0.4 eV per atom on average, and a compound carries its elements' errors in proportion.", "The states at the Fermi level are averaged over about 0.1 eV.", "The formation energy is relative to hcp Mg and fcc Ir."], "values": {"formation_energy_eV_per_atom": -0.394, "energy_above_hull_meV_per_atom": 7, "cohesive_energy_eV_per_atom": 4.81, "band_gap_eV": 0.0, "states_at_fermi_level_per_eV_per_atom": 0.28, "unenhanced_sommerfeld_coefficient_mJ_per_K2_per_mol_of_atoms": 0.65, "density_g_per_cm3": 11.71, "volume_Å3_per_atom": 15.35, "magnetic_order": "none", "formation_energy_with_spin_orbit_eV_per_atom": -0.382, "band_gap_with_spin_orbit_eV": 0.0, "states_at_fermi_level_with_spin_orbit_per_eV_per_atom": 0.3, "dimensions_of_bonding": 3, "is_polar": false, "nearest_neighbours_Å": {"Ir–Ir": 2.62, "Mg–Ir": 2.69}, "neighbours": {"Mg": "7 Ir at 2.69 to 2.83 Å and 5 Mg (1 at 2.82, 2 at 2.85 and 2 at 3.09 Å)", "Ir": "4 Ir (2 at 2.62 and 2 at 2.85 Å) and 7 Mg at 2.69 to 2.83 Å"}, "lowest_mixture_of_other_formulas": [{"formula": "Mg2Ir3", "space_group": "C2/m", "share_of_atoms": 0.714, "formation_energy_eV_per_atom": -0.377, "structure_is_from": "the Materials Project"}, {"formula": "Mg3Ir", "space_group": "P6_3cm", "share_of_atoms": 0.286, "formation_energy_eV_per_atom": -0.35, "structure_is_from": "the Materials Project"}], "energy_above_that_mixture_meV_per_atom": -24}, "structure": {"cell": {"a": 9.943, "b": 2.849, "c": 4.683, "beta": 112.2}, "sites": [["Mg", "4i", 0.1077, 0, 0.3008], ["Ir", "4i", 0.3574, 0, 0.1894]], "relaxed_in": "r²SCAN", "before_relaxation": {"source": "a calculated one from the Alexandria database", "space_group": "C2/m", "cell": {"a": 10.044, "b": 2.871, "c": 4.727, "beta": 112.7}, "sites": [["Mg", "4i", 0.1087, 0, 0.3003], ["Ir", "4i", 0.3582, 0, 0.1903]]}}, "notes_on_the_results": {"notes": ["The crystal lies 7 meV per atom above another structure of this formula, one from the Materials Project in space group Cmce. That structure has a formation energy of −0.401 eV per atom and 16.4 Å³ per atom, and is listed with 152 atoms in its primitive cell. On its own mesh of k-points, that structure's gap is zero in r²SCAN.", "No lower state came from starting with parallel spins.", "Its electrons could fill whole bands, but these overlap the next by at least 1.79 eV."]}, "run_times": {"relaxation_and_ground_state": ["The learned potential PET-MAD, first guess at the structure, which DFT may not use (4 atoms): 13 s on 4 vCPUs (Intel Xeon).", "Our DFT code, r²SCAN single point, 4 runs (4 atoms): from 8 s (540 k-points, light settings) to 10 s (540 k-points, spin-polarised, light settings) on 4 vCPUs (AMD EPYC), summing to 38 s.", "Our DFT code, r²SCAN relaxation, 2 runs (4 atoms): 9 s (648 k-points, 7 steps) and 22 s (3,456 k-points, 5 steps) on 16 vCPUs (AMD EPYC).", "Our DFT code, r²SCAN single point with band energies (4 atoms, 784 k-points, bands at 914 k-points): 10 s on 16 vCPUs (AMD EPYC).", "Our DFT code, r²SCAN single point with density of states (4 atoms, 2,400 k-points): 11 s on 16 vCPUs (AMD EPYC).", "Our DFT code, r²SCAN+SOC single point with density of states (4 atoms, 2,400 k-points): 27 s on 16 vCPUs (AMD EPYC).", "Together these used 24 vCPU-minutes."]}}